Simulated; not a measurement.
{"formula": "YMg2Au2Zn2", "space_group": "R-3m", "property": "Bader charges", "method": {"name": "r²SCAN, with Bader's analysis of the density", "program": "our DFT code", "known_error": "In our tests on over 100 crystals, our DFT code's and VASP's mean charges of an element differed by 0.01 e in the median, and by about 0.3 e at most, in perchlorates, where our DFT code's match a calculation with all the electrons."}, "notes": ["A Bader charge is not an oxidation state: in a salt it's usually smaller, and in an alloy it also counts how the atoms share the space.", "Our own script averages the atoms' charges, and gives any maximum of the density on a bond between two like atoms of a non-metal or metalloid to those atoms.", "Electrons between the atoms, as in an electride, count as an atom's unless the density has a maximum there.", "The values leave out spin–orbit coupling."], "structure": {"cell": {"a": 4.491, "c": 23.519}, "sites": [["Y", "3a", 0, 0, 0], ["Mg", "6c", 0, 0, 0.1335], ["Au", "6c", 0, 0, 0.2528], ["Zn", "6c", 0, 0, 0.408]], "relaxed_in": "r²SCAN", "starting_structure": "a calculated one from the Alexandria database"}, "values": {"mean_charges_e": {"Y": 1.75, "Mg": 1.51, "Au": -2.22, "Zn": -0.15}, "mean_basin_volumes_Å3": {"Y": 15.9, "Mg": 7.1, "Au": 34.7, "Zn": 18.7}}, "ground_state": {"method": "r²SCAN", "program": "our DFT code", "energy_above_hull_meV_per_atom": 40, "magnetic_order": "none"}, "run_times": {"this_property": ["Our DFT code, r²SCAN single point with Bader charges (7 atoms, 784 k-points): 20 s on 4 vCPUs (AMD EPYC)."]}}